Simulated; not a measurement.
{"formula": "Hg3AsS4Cl", "space_group": "P6_3mc", "property": "the gap in a hybrid made for molecules, with unscreened exchange at long range", "method": {"name": "a long-range corrected hybrid, starting from the crystal as relaxed in r²SCAN", "program": "dft", "settings": {"hybrid": "LC-wPBE"}, "run_in": "LC-ωPBE", "as_run": ["The DFT code calculated the crystal as relaxed in r²SCAN, with no atom moved, in LC-ωPBE, which has no exact exchange at short range and 100% at long range, on PBE."], "in_general": "CAM-B3LYP (Yanai et al., 2004) and LC-ωPBE (Vydrov and Scuseria, 2006) lack a crystal's screening. Spin–orbit coupling and zero-point motion are left out. Allowing for those, in our tests CAM-B3LYP's gaps were 1 to 3 eV too wide in semiconductors and main-group oxides, and LC-ωPBE's 4 to 5, reaching 5 and 7 with partly filled d shells. CAM-B3LYP was within about 1 eV in alkali halides and alkaline-earth fluorides. The DFT code gives the levels and the moments. Our own scripts find the band edges, taking levels between the k-mesh's points from a like hybrid of shorter range."}, "notes": ["The DFT code calculated the crystal as relaxed in r²SCAN, with no atom moved, in LC-ωPBE, which has no exact exchange at short range and 100% at long range, on PBE."], "values": {"band_gap_by_LC-ωPBE_in_eV": 7.17}, "structure": {"cell": {"a": 7.511, "c": 9.263}, "sites": [["Hg", "6c", 0.4967, 0.5033, 0], ["As", "2a", 0, 0, 0.0166], ["S", "2b", "1/3", "2/3", 0.1349], ["S", "6c", 0.1487, 0.8513, 0.3853], ["Cl", "2b", "1/3", "2/3", 0.7115]], "relaxed_in": "r²SCAN", "starting_structure": "a measured one from the Crystallography Open Database"}, "notes_on_the_results": {"notes": ["Band gap (LC-ωPBE): 7.17 eV, indirect, from K to a point near k = (0, 0, 0.2). The least direct gap is 7.58 eV, at a point near k = (0.03, 0.03, 0). r²SCAN's own gap is 1.75 eV, and its least direct gap is 2.13 eV. Here k is in the reciprocal axes of the conventional cell."]}, "run_times": {"this_calculation": ["LC-ωPBE single point (18 atoms, 3×3×3 k-mesh): 95 s on 16 vCPUs (Intel Xeon).", "The DFT code, double-range-separated hybrid single point with band energies (18 atoms, 3×3×3 k-mesh, bands at 5 k-points): 3.1 min on 16 vCPUs (Intel Xeon).", "Together these used 76 vCPU-minutes."]}}